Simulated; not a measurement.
{"formula": "PbPtH2F8", "space_group": "C2/m", "property": "Bader charges", "method": {"name": "r²SCAN+rVV10, with Bader's analysis of the density", "program": "our DFT code", "known_error": "In our tests on over 100 crystals, our DFT code's and VASP's mean charges of an element differed by 0.01 e in the median, and by about 0.3 e at most, in perchlorates, where our DFT code's match a calculation with all the electrons."}, "notes": ["Sites are numbered by element in the order of the structure's list, and are given only where an element's atoms differ by 0.05 e or more.", "A Bader charge is not an oxidation state: in a salt it's usually smaller, and in an alloy it also counts how the atoms share the space.", "Our own script averages the atoms' charges, and gives any maximum of the density on a bond between two like atoms of a non-metal or metalloid to those atoms.", "The values leave out spin–orbit coupling.", "The remaining notes are on the crystal's structure and ground state.", "In our tests on compounds of Rh, Ir, Pd, Pt or Au with oxygen or a halogen, the gap in r²SCAN+rVV10 was typically 30 to 50% narrower than HSE06's, which may itself be too wide.", "With spin–orbit coupling a gap in r²SCAN+rVV10 is usually too narrow, so it needn't be nearer the real one than the gap without."], "values": {"mean_charges_e": {"Pb": 1.67, "Pt": 2.03, "H": 0.75, "F": -0.65}, "charges_of_unlike_sites_e": {"F1": -0.6, "F2": -0.78, "F3": -0.61}, "mean_basin_volumes_Å3": {"Pb": 22.6, "Pt": 12.3, "H": 0.8, "F": 14.2}}, "structure": {"cell": {"a": 8.287, "b": 5.271, "c": 7.111, "beta": 101.71}, "sites": [["Pb", "2a", 0, 0, 0], ["Pt", "2c", 0, 0, 0.5], ["H", "4i", 0.2899, 0, 0.7688], ["F", "4i", 0.2389, 0, 0.5684], ["F", "4i", 0.3098, 0, 0.9128], ["F", "8j", -0.0098, 0.2443, 0.2935]], "relaxed_in": "r²SCAN+rVV10", "starting_structure": "a calculated one from the Alexandria database"}, "ground_state": {"method": "r²SCAN+rVV10", "program": "our DFT code", "energy_above_hull_meV_per_atom": 77, "magnetic_order": "none"}, "run_times": {"this_property": ["Our DFT code, r²SCAN+rVV10 single point with Bader charges (12 atoms, 288 k-points): 12 s on 16 vCPUs (Intel Xeon)."]}}